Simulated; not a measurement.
{"formula": "NdMnGeH", "space_group": "P4/nmm", "property": "surface energy and work function", "of": {"face": "(1 0 2)", "termination": "MnH, with Ge at 0.32 Å beneath it as cut"}, "method": {"name": "r²SCAN on a slab", "program": "our DFT code", "known_error": "In our r²SCAN tests on four faces of Fe and Ni, work functions were 0.25 to 1.0 eV too low, and Fe's mean surface energy matched measurement; other magnets' are untested."}, "notes": ["The slab was started in the crystal's magnetic order, and no other was tried at the face.", "The surface stress is rough: in our test on one face of a metal, it went from 0.8 to 1.9 N/m with the mesh and the thickness.", "The moments are sizes, for each element's outermost atoms, however deep those lie. Each is within a sphere whose radius is about 0.4 of its atom's shortest bond, so a change in that bond at the face changes the value by that alone.", "The cut breaks 12.8 Nd–Mn (3.42 Å), 8.5 Nd–Ge (3.14 Å), 4.3 Mn–Ge (2.56 Å), 4.3 Mn–Mn (2.90 Å), 4.3 Nd–H (2.39 Å) and 4.3 Nd–Nd (3.81 Å) bonds per nm², for the two new faces together.", "The slab is bare and stoichiometric. A learned potential (PET-OMat) chose its cut and starting positions, from which r²SCAN relaxed it. A reconstruction may have been missed, and no other thickness was tried.", "The remaining notes are on the crystal's structure and ground state.", "Nd is calculated as trivalent, with its 4f electrons held in the core, so their moment and levels are left out. Its PAW file is pslibrary's, regenerated with an added f projector that was set by agreement with VASP.", "r²SCAN can give a metal moments that are too large, or that the real one lacks, and can choose the wrong order."], "caution": "The crystal's structure or ground state is in some doubt; see the notes after the results.", "structure": {"origin_choice": 2, "cell": {"a": 4.101, "c": 7.944}, "sites": [["Nd", "2c", 0.25, 0.25, 0.3443], ["Mn", "2a", 0.75, 0.25, 0], ["Ge", "2c", 0.25, 0.25, 0.8065], ["H", "2b", 0.75, 0.25, 0.5]], "relaxed_in": "r²SCAN", "starting_structure": "a calculated one from the Open Quantum Materials Database", "slab": {"atoms": 32, "thickness_A": 11.4, "surface_cell": {"a": 4.1, "b": 11.42, "gamma": 90.0}}}, "values": {"surface_energy_J_per_m2": 1.15, "work_function_eV": 3.46, "tensile_surface_stress_averaged_over_directions_N_per_m": 0.4, "outer_atoms_move_out_from_slab_middle_A": {"Mn": -0.12, "H": 0.1}, "moment_within_spheres_of_topmost_atoms_μB": {"Mn": 3.98}, "their_moment_within_spheres_in_the_crystal_μB": {"Mn": 3.73}}, "ground_state": {"method": "r²SCAN", "program": "our DFT code", "energy_above_hull_meV_per_atom": 0, "magnetic_order_without_4f_moments": "antiferromagnetic"}, "notes_on_the_results": {"notes": ["The remaining notes are on the crystal's structure and ground state.", "The ground state's bands, in r²SCAN, touch or overlap only slightly, and that functional can close a real gap."]}, "run_times": {"this_property": ["The learned potential PET-OMat, first guess at the structure, which DFT may not use (8 atoms): 7 s on 4 vCPUs (AMD EPYC).", "The learned potential PET-OMat, screening and relaxations of candidate slabs, 3 runs (at most 96 atoms): from 20 s (1 face) to 4.1 min (12 faces) on 16 vCPUs, summing to 4.8 min.", "Our DFT code, r²SCAN relaxation in a fixed cell, 4 runs (spin-polarised, cell with vacuum): from 28 s (16 atoms, 81 k-points, 4 steps) to 2.2 min (24 atoms, 45 k-points, 5 steps) on 16 vCPUs (AMD EPYC), summing to 5.2 min.", "Our DFT code, r²SCAN single point, 7 runs (spin-polarised): from 18 s (8 atoms, 1,764 k-points) to 2.6 min (24 atoms, 98 k-points, cell with vacuum) on 16 vCPUs (AMD EPYC), summing to 8.5 min.", "Together these used 4.9 vCPU-hours.", "These runs were for 4 cuts of its faces together."]}}